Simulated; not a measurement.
{"fragment": "CH3NC(CH3)O", "formula": "C3H6NO", "face": "Ru(0001)", "about": "Part of a network of reactions for the thermal atomic layer deposition of Ru on itself. The slab was cut from the crystal at rev-vdW-DF2's lattice (a = 2.711, c = 4.276 Å), and is 6.4 Å thick, with its lowest 50% of atoms held. In rev-vdW-DF2's tests of this slab with Cl, CO and an adatom, a finer k-mesh than the energies' moved an energy of adsorption by up to 0.01 eV (0.5%), a wider cell (where the site was the same) by 0.01 eV (0.6%), and more held layers by 0.07 eV (3.3%), where the percentages are of those energies' mean size.", "method": "Plane-wave PAW DFT. rev-vdW-DF2 made the structures and vibrations, from starts that learned potentials proposed, and r²SCAN+rVV10, optB88-vdW and RPBE are single points on those structures. optB88-vdW is close kin to rev-vdW-DF2, so their agreement shows little, and RPBE has no dispersion, so it binds large fragments too weakly. A star marks what is adsorbed. Each fragment is alone in its cell on a clean face, where a film that grows is crowded and rough. Energies are electronic, with no zero-point energy unless they say so. The slab is Ru64, with its lowest 32 atoms held, in a cell of 1.02 nm² by 25 Å, with a dipole correction. Its k-mesh is 2×2 shifted for structures and 3×3 shifted for energies, which are extrapolated from a Gaussian smearing of 0.2 eV. Each energy had a search for lower electronic states. rev-vdW-DF2's also tested for a magnet, and the other methods have spin only where it found one. Free molecules and solids were relaxed in rev-vdW-DF2 too, in cells and meshes of their own, and each method has one cutoff for them and the slab. Atoms count as bonded within 1.22 times the sum of their covalent radii plus 0.1 Å, and hollows of different stacking aren't told apart. Wavenumbers are with the slab held still, so by the reduced mass the stretch of a bond to one of its atoms is too low, by up to about half where that atom is much the lighter.", "search": "The learned potential PET-MAD relaxed 64 starts, which were made by docking it at random sites. It then tried 32 changes to the lowest. Another learned potential relaxed 96 more starts. DFT relaxed 3 of the proposed structures.", "known_errors": ["Against 9 binding energies of H, O and small molecules on Ru, Rh and Ir, derived from measurements, the mean absolute error was 0.33 eV (29% of the mean size) in rev-vdW-DF2, 0.49 (43%) in r²SCAN+rVV10, 0.33 (29%) in optB88-vdW and 0.29 (25%) in RPBE. In rev-vdW-DF2, all of them were too strong. RPBE's error is mostly that of NH₃ and two alkanes, which it binds too weakly or not at all. In rev-vdW-DF2, 7 differences between them of over 0.2 eV (0.61 on average) were 25% off, and 100% had the right sign. So rev-vdW-DF2 missed our pass mark (0.2 eV and 25%, with differences under 50% off and 85% right in sign). Trends between faces are barely tested. No measured case had a halogen, a precursor or a large ligand, or was on Mo or a compound.", "A random 75 early fragments were searched again, about three times as hard and from another seed. In rev-vdW-DF2 that found a state over 0.1 eV lower (3% of a mean formation energy) in 6 of them, by at most 0.8 eV. The larger ones among them had had about 50 to 65 starts on PET-MAD, where later ones have 112."], "formation_energy_eV": {"reaction": "3 CH4(g) + NH3(g) + H2O(g) → CH3NC(CH3)O* + 5.5 H2(g)", "rev-vdW-DF2": 1.73, "r²SCAN+rVV10": 1.93, "optB88-vdW": 1.64, "RPBE": 3.53, "range": "1.89 eV, 86% of their mean size (0.29 eV without RPBE)", "signs": "agree"}, "in_rev-vdW-DF2": {"bonded": "N to 2 Ru; O to 1 Ru", "bonds_to_the_slab_Å": {"N5–Ru(s)": [2.28, 2.28], "O11–Ru(s)": [2.08]}, "own_bonds_Å": {"C1–N5": 1.47, "N5–C6": 1.36, "C6–C7": 1.5, "C6–O11": 1.27}, "bader_charge_e": -0.45, "bader_charges_e": {"C1": 0.32, "N5": -1.07, "C6": 1.24, "C7": 0.02, "O11": -1.11}, "work_function_eV": {"clean": 5.3, "with_it": 4.09}, "d_band_centre_of_the_bonded_atoms_when_clean_eV": -1.46, "largest_move_of_a_slab_atom_Å": 0.06, "wavenumbers_cm-1": "47 92 109 118 146 213 229 266 299 376 549 559 600 817 984 1006 1062 1068 1094 1309 1349 1351 1394 1405 1430 1443 1494 2748 2932 2954 2993 3009 3070", "poses_and_their_eV_above_it_on_the_structures_mesh": [["N to 2 Ru; O to 1 Ru", 0.0], ["N to 1 Ru; O to 1 Ru", 0.0], ["N to 1 Ru; O to 2 Ru", 0.09]], "structure_Å": "C1 0.00 0.00 2.70; H2 0.79 0.44 2.05; H3 0.52 -0.74 3.33; H4 -0.38 0.83 3.31; N5 -1.07 -0.62 1.90; C6 -2.07 -1.19 2.63; C7 -2.06 -1.16 4.13; H8 -1.17 -1.67 4.53; H9 -2.96 -1.67 4.49; H10 -2.04 -0.13 4.51; O11 -3.06 -1.76 2.08; Ru(s) -1.78 0.50 0.05; Ru(s) -0.46 -1.79 0.04; Ru(s) -3.17 -1.83 0.00"}, "run_times": ["a search for a fragment's poses with the learned potential PET-MAD (75 atoms): 266 s on 16 vCPUs (AMD EPYC).", "relaxations with a learned potential, and not DFT (75 atoms): 19 s on one shared H100.", "rev-vdW-DF2 relaxation of a slab, 4 runs (64 to 75 atoms): 29 to 132 s each on 16 vCPUs (AMD EPYC).", "rev-vdW-DF2 single point on a slab, with a search for lower electronic states, 4 runs (64 to 75 atoms): 18 to 417 s each on 16 vCPUs (AMD EPYC).", "r²SCAN+rVV10 single point on a slab, with a search for lower electronic states, 2 runs (64 to 75 atoms): 115 to 207 s each on 16 vCPUs (AMD EPYC).", "optB88-vdW single point on a slab, with a search for lower electronic states, 2 runs (64 to 75 atoms): 35 to 61 s each on 16 vCPUs (AMD EPYC).", "RPBE single point on a slab, with a search for lower electronic states, 2 runs (64 to 75 atoms): 31 to 51 s each on 16 vCPUs (AMD EPYC).", "rev-vdW-DF2 force constants of an adsorbate by finite differences in the DFT code, 2 runs (75 atoms): 556 to 750 s each on 16 vCPUs (AMD EPYC)."]}